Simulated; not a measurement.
{"formula": "RbLiZrTe3", "space_group": "P2_1/m", "property": "band gap", "method": {"name": "HSE06, without phonons or spin–orbit coupling, but for the values that name the coupling", "program": "dft", "known_error": "In our tests on 27 semiconductors to which it gave under 1 eV, HSE06 missed the measured gap by 0.2 eV on average."}, "notes": ["The change that spin–orbit coupling makes to the gap is from HSE06 made self-consistent with it.", "In our tests on 16 gaps under 4 eV, HSE06 with the coupling was 0.2 eV narrower than measured on average, and it can be 1 eV narrower in an ionic crystal.", "Coordinates of k are in the reciprocal axes of the conventional cell."], "structure": {"cell": {"a": 9.44, "b": 4.264, "c": 10.394, "beta": 109.81}, "sites": [["Rb", "2e", 0.2247, 0.25, 0.2653], ["Li", "2e", 0.0767, 0.25, 0.6026], ["Zr", "2e", 0.684, 0.25, 0.1568], ["Te", "2e", 0.118, 0.25, 0.8752], ["Te", "2e", 0.5365, 0.25, 0.8537], ["Te", "2e", 0.7694, 0.25, 0.4451]], "relaxed_in": "r²SCAN+rVV10", "starting_structure": "a calculated one from the Alexandria database"}, "values": {"band_gap_eV": 0.95, "gap_type": "direct", "valence_top_at": "Γ", "conduction_bottom_at": "Γ", "least_direct_gap_eV": 0.95, "band_gap_with_spin_orbit_eV": 0.68, "least_direct_gap_with_spin_orbit_eV": 0.68}, "ground_state": {"method": "r²SCAN+rVV10", "program": "dft", "energy_above_hull_meV_per_atom": 0, "band_gap_eV": 0.64, "band_gap_with_spin_orbit_eV": 0.39, "magnetic_order": "none"}, "notes_on_the_results": {"notes": ["The conduction bands are as low at the zone-boundary point k = (0, 0, 0.5), to within 0.01 eV."]}, "run_times": {"this_property": ["HSE06 single point with band energies (12 atoms, 48 k-points, bands at 5 k-points): 34 s on 32 vCPUs (Intel Xeon).", "HSE06 single point with band energies (12 atoms, 12 k-points, bands at 2 k-points): 16 s on 16 vCPUs (Intel Xeon).", "HSE06+SOC single point with band energies (12 atoms, 12 k-points, bands at 2 k-points): 70 s on 32 vCPUs (Intel Xeon).", "Together these used 60 vCPU-minutes."]}}